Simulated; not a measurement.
{"formula": "Ba2RuIrGe2", "space_group": "P-4m2", "property": "plasma frequency and Fermi velocity", "method": {"name": "r²SCAN+rVV10", "program": "The DFT code and BoltzTraP2 26.3.1", "known_error": "In our tests on 28 metals, its plasma frequencies missed the measured ones by 13% in the median and were mostly too high, most of all in the magnets Fe and FeSn, at 1.7 and 2.6 times the measured."}, "notes": ["BoltzTraP2 interpolated the bands from 140 irreducible k-points. The sums over the Fermi surface are at 300 K, without spin–orbit coupling. The plasma frequency is Drude's, unscreened. All electrons are taken to have one mean free path λ, which isn't calculated. Correlations that make electrons heavier are left out."], "values": {"plasma_frequency_eV": 2.66, "rms_fermi_velocity_1e5_m_per_s": 3.56, "resistivity_times_mean_free_path_1e-16_ohm_m2": 25.3, "lowest_plasma_frequency_eV": 2.52, "highest_plasma_frequency_eV": 2.73, "resistivity_times_mean_free_path_along_best_axis_1e-16_ohm_m2": 24.4, "resistivity_times_mean_free_path_along_worst_axis_1e-16_ohm_m2": 27.5}, "structure": {"cell": {"a": 4.318, "c": 8.261}, "sites": [["Ba", "2g", 0, 0.5, 0.3093], ["Ru", "1a", 0, 0, 0], ["Ir", "1b", 0.5, 0.5, 0], ["Ge", "2g", 0, 0.5, 0.8527]], "relaxed_in": "r²SCAN+rVV10", "starting_structure": "a calculated one from the Open Quantum Materials Database"}, "ground_state": {"method": "r²SCAN+rVV10", "program": "dft", "energy_above_hull_meV_per_atom": 2, "magnetic_order": "none"}, "notes_on_the_results": {"notes": ["The plasma frequency is 2.73 eV in the ab plane and 2.52 along c, with a root mean square of 2.66. On their own k-mesh, these sums have 0.55 states per eV and atom at the Fermi level.", "The resistivity times λ is 24.4 × 10⁻¹⁶ Ω m² in the ab plane and 27.5 along c, with a harmonic mean of 25.3."]}, "run_times": {"this_property": ["r²SCAN+rVV10 single point with band energies (6 atoms, 294 k-points, bands at 60 k-points): 23 s on 4 vCPUs (AMD EPYC).", "r²SCAN+rVV10 single point with band energies, 2 runs (6 atoms, 294 k-points): 8 s (bands at 140 k-points) and 14 s (bands at 320 k-points) on 16 vCPUs (AMD EPYC).", "BoltzTraP2, band interpolation and Boltzmann transport, 2 runs (6 atoms, 4 bands): 3 s (60 irreducible k-points) and 3 s (140 irreducible k-points) on 4 vCPUs (Intel Xeon).", "Together these used 7.8 vCPU-minutes."]}}